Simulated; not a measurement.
{"formula": "Sn2GeBr6", "space_group": "P-3m1", "property": "orbital make-up of the electronic states", "method": {"name": "r²SCAN+rVV10, with Löwdin's projections of the states", "program": "our DFT code", "known_error": "In our tests on 61 crystals, our DFT code and VASP agreed within 0.05 eV on a centre and 1 point on a share nine times in ten, but another choice of orbitals often changes a share by 10 to 60% of itself, and typically moves a centre by 0.1 eV, or by 0.3 for an early metal's d and 0.7 for a metal's p."}, "notes": ["Our DFT code projects the states on free atoms' orbitals, made orthogonal by Löwdin's method, and our own script averages over energy, so counts and shares are approximate.", "A shell's centre is the mean energy of the middle 80% of its filled states, over all its element's atoms, and its marks are the means around their 10% and 90% points. Its count includes its share of the bonds, so a formally empty shell has one too.", "Energies are from the valence-band top, and states are counted down to −17 eV. A shell may have gaps between its marks, so its centre is a mean and needn't be a level. Weight in a distant band can pull a mark far out, and the centre too.", "The shares of the highest filled and the lowest empty state are means over any states that are degenerate with them. Those within 0.3 eV can differ, since a flatter band nearby can outweigh that state.", "The rest of the states lies in shells that aren't named, such as most elements' outer s, or in no orbital, as between the atoms.", "These states are calculated without spin–orbit coupling, which would split Br 4p and Sn 5p.", "The remaining notes are on the crystal's structure and ground state.", "The gap of a halide in r²SCAN+rVV10 is typically 25 to 35% too narrow, by our tests."], "values": {"filled_shells": {"Sn 5s": {"electrons_per_atom": 2.0, "centre_eV": -4.95, "lower_mark_eV": -7.0, "upper_mark_eV": -0.2}, "Sn 5p": {"electrons_per_atom": 1.5, "centre_eV": null, "lower_mark_eV": null, "upper_mark_eV": -2.4}, "Ge 4s": {"electrons_per_atom": 2.0, "centre_eV": -6.43, "lower_mark_eV": -8.6, "upper_mark_eV": -0.7}, "Ge 4p": {"electrons_per_atom": 1.6, "centre_eV": null, "lower_mark_eV": null, "upper_mark_eV": -2.4}, "Br 4p": {"electrons_per_atom": 5.3, "centre_eV": -2.45, "lower_mark_eV": -4.4, "upper_mark_eV": -0.8}}, "shares_within_0.3_eV_of_the_valence_band_top_percent": {"Br 4p": 70, "Sn 5s": 27, "Ge 4s": 1, "Sn 5p": 1, "the rest": 1}, "shares_within_0.3_eV_of_the_conduction_band_bottom_percent": {"Ge 4p": 81, "Br 4p": 6, "Sn 5p": 1, "the rest": 12}, "shares_of_the_highest_filled_state_percent": {"Br 4p": 70, "Sn 5s": 25, "Ge 4s": 2, "the rest": 2}, "shares_of_the_lowest_empty_state_percent": {"Ge 4p": 82, "Br 4p": 3, "Sn 5p": 2, "the rest": 13}}, "structure": {"cell": {"a": 4.184, "c": 19.142}, "sites": [["Sn", "2d", "1/3", "2/3", 0.3293], ["Ge", "1a", 0, 0, 0], ["Br", "2c", 0, 0, 0.2383], ["Br", "2d", "1/3", "2/3", 0.079], ["Br", "2d", "1/3", "2/3", 0.5797]], "relaxed_in": "r²SCAN+rVV10", "starting_structure": "a calculated one from the Open Quantum Materials Database"}, "ground_state": {"method": "r²SCAN+rVV10", "program": "our DFT code", "energy_above_hull_meV_per_atom": 51, "magnetic_order": "none"}, "notes_on_the_results": {"notes": ["Part of Sn 5p lies far down, among the s bands, which pull its lower mark down to −14.4 eV, and can pull its centre too, which comes out at −4.39 eV, so neither is given as a value.", "Part of Ge 4p lies far down, among the s bands, which pull its lower mark down to −13.4 eV, and can pull its centre too, which comes out at −4.25 eV, so neither is given as a value."]}, "run_times": {"this_property": ["Our DFT code, r²SCAN+rVV10 single point with density of states (9 atoms, 147 k-points, 675-point k-mesh for the density of states): 20 s on 16 vCPUs (Intel Xeon)."]}}